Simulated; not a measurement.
{"formula": "AlP", "space_group": "F-43m", "property": "point defect", "of": {"defect": "Be on Al's site"}, "method": {"name": "r²SCAN supercell at one k-point, searched from several starting structures in PBEsol, corrected for its size, and set against HSE06's band edges, with the energies of the states that are stable or nearly so from a larger supercell of 128 atoms", "program": "VASP 6.6.1, with our DFT code for the band edges and the permittivity, and pydefect 0.10.1 for the correction", "known_error": "Twenty-four acceptors' levels were 0.26 eV from measured ones on average, and mostly too deep; formation energies were 0.5 eV off for Schottky and Frenkel pairs, nearly all in halides, and a like calculation of neutral oxygen vacancies was 0.8 eV off; those tests had no larger supercell, with which 21 acceptors' error fell from 0.22 to 0.16 eV."}, "notes": ["Charges from +1 to −1 were calculated, in a supercell of 54 atoms whose images lie 11.6 Å apart. There, at one mean-value k-point, away from Γ, VASP relaxed eight defect structures with PBEsol, and then, with r²SCAN, the best at each charge that the defect held. A relaxation stops, often at its first step in the second functional, once it is predicted to gain under 4 meV more in the first or 8 meV in the second, and that gain is counted. One that runs out of steps may have up to 50 meV left. The size correction (after Kumagai and Oba) uses a static permittivity of 9.5.", "Only the nearest neighbours are listed, so longer bonds may be left out.", "The remaining notes are on the crystal's structure and ground state.", "The gap in r²SCAN is typically 20 to 30% too narrow, by our tests."], "structure": {"cell": {"a": 5.479}, "sites": [["Al", "4a", 0, 0, 0], ["P", "4c", 0.25, 0.25, 0.25]], "relaxed_in": "r²SCAN", "starting_structure": "a measured one from the Crystallography Open Database"}, "values": {"host_band_gap_eV": 2.29, "stable_charges": [0, -1], "transition_levels": [{"charges": "0/-1", "above_valence_band_eV": 0.14, "below_conduction_band_eV": 2.15, "kind": "shallow acceptor"}], "formation_energy_with_fermi_level_at_valence_band_top_eV": {"+1": 1.76, "0": 1.54, "-1": 1.68}, "formation_energy_with_fermi_level_in_mid_gap_eV": 0.54, "growth_for_these_energies": {"favours_the_defect": "most", "chemical_potentials_from_elements_at_0_K_eV": {"Be": -0.23, "Al": -1.0}, "in_equilibrium_with": ["solid Be₃P₂ (structure by analogy)", "solid BeP₂ from the Materials Project"]}}, "ground_state": {"method": "r²SCAN", "program": "our DFT code", "energy_above_hull_meV_per_atom": 0, "magnetic_order": "none"}, "notes_on_the_results": {"notes": ["Aligned by the mean electrostatic potential, HSE06's valence-band top lies 0.32 eV below r²SCAN's, and its conduction-band bottom 0.04 eV above r²SCAN's, whose gap is 1.93 eV with the supercell's settings. Unless it is said below, a deep level stays put while those edges move, so its depth changes by that edge's shift.", "With r²SCAN, VASP also relaxed the states that are stable or nearly so in a larger supercell, of 128 atoms whose images lie 15.5 Å apart, and corrected them likewise. That changed their energies by +0.16 eV at +1 and −0.02 eV at −1. The results include those changes, while the structures and any other state's energy are the first cell's. Counting from the valence-band top, the first cell alone gave (0/−1) shallow, about 0.14 eV from the valence-band top by a hydrogen-like model.", "The level (0/−1) is shallow: no deeper state of its hole was found by a search that began in PBEsol, and a hydrogen-like model with a calculated band mass of 0.94 free-electron masses binds it by roughly 0.14 eV. No positive state was found to be stable in the gap (though the crossing (+1/−1) lies only 0.04 eV inside the valence band).", "At a charge of −1, it has 4 P at 2.24 Å, where Al had 4 P at 2.37 Å.", "At a charge of +1 it or the atoms near it can rearrange, but the best such structure that was found misses being stable by 0.22 eV where it comes nearest: it has 3 P at 2.10 to 2.14 Å, where Al had 4 P at 2.37 Å, and lies 0.5 Å off the site, and one P atom has moved 1.1 Å towards the defect's site.", "With the Fermi level less than 0.61 eV below the conduction-band bottom its energy is below zero, so it would form until it had pushed the Fermi level back."]}, "run_times": {"this_property": ["Our DFT code, r²SCAN single point (2 atoms, 6×6×6 k-mesh): 3 s on 4 vCPUs (Intel Xeon).", "Our DFT code, HSE06 single point with band energies (2 atoms, 6×6×6 k-mesh, bands at 2 k-points): 7 s on 16 vCPUs (Intel Xeon).", "Our DFT code, r²SCAN single point with band energies (2 atoms, 432 k-points, bands at 4 k-points): 3 s on 4 vCPUs (Intel Xeon).", "Our DFT code, r²SCAN DFPT Γ-point phonons, permittivity and Born charges with their ground state (2 atoms, 6×6×6 k-mesh, 6×6×6 k-mesh for the density and further k-points of its own for the field's response): 7 s on 4 vCPUs (Intel Xeon).", "pydefect, finite-size charge corrections, 10 runs: 2 to 3 s each on 4 vCPUs, summing to 21 s.", "Its runs, timed or not, include those on the perfect crystal, and any on an element, but not those behind its hull of competing phases."]}}